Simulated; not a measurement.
{"formula": "BaInAl", "space_group": "Pnma", "property": "orbital make-up of the electronic states", "method": {"name": "r²SCAN, with Löwdin's projections of the states", "program": "our DFT code", "known_error": "In our tests on 61 crystals, our DFT code and VASP agreed within 0.05 eV on a centre and 1 point on a share nine times in ten, but another choice of orbitals often changes a share by 10 to 60% of itself, and typically moves a centre by 0.1 eV, or by 0.3 for an early metal's d and 0.7 for a metal's p."}, "notes": ["Our DFT code projects the states on free atoms' orbitals, made orthogonal by Löwdin's method, and our own script averages over energy, so counts and shares are approximate.", "A shell's centre is the mean energy of the middle 80% of its filled states, over all its element's atoms, and its marks are the means around their 10% and 90% points. Its count includes its share of the bonds, so a formally empty shell has one too.", "Energies are from the Fermi level, and states are counted down to −17 eV. A shell may have gaps between its marks, so its centre is a mean and needn't be a level. Weight in a distant band can pull a mark far out, and the centre too.", "Densities of states are of both spins, and are converged to about 5%, except beside narrow peaks and in dips. Those at the Fermi level are averaged over about 0.1 eV, so beside a steep edge they take in its tail.", "The rest of the states lies in shells that aren't named, such as most elements' outer s, or in no orbital, as between the atoms. Most metals' empty p shells aren't projected on, so their neighbours' counts and shares take in part of that weight.", "The empty d shell of Ba is projected on for the shares, and not for the counts.", "The d shell of Ba is wide enough to take in part of the neighbours' states, so its weight at the Fermi level can be too high.", "These states are calculated without spin–orbit coupling, which would split Ba 5p and In 5p."], "structure": {"cell": {"a": 8.532, "b": 5.113, "c": 8.217}, "sites": [["Ba", "4c", 0.0026, 0.25, 0.1942], ["In", "4c", 0.1779, 0.25, 0.5917], ["Al", "4c", 0.3259, 0.25, 0.9107]], "relaxed_in": "r²SCAN", "starting_structure": "a calculated one from the Alexandria database"}, "values": {"filled_shells": {"Ba 5p": {"electrons_per_atom": 5.9, "centre_eV": -14.22, "lower_mark_eV": -14.6, "upper_mark_eV": -13.6}, "In 5s": {"electrons_per_atom": 1.2, "centre_eV": -5.89, "lower_mark_eV": -7.5, "upper_mark_eV": -3.0}, "In 5p": {"electrons_per_atom": 2.6, "centre_eV": -2.38, "lower_mark_eV": -6.8, "upper_mark_eV": -0.8}, "Al 3p": {"electrons_per_atom": 2.5, "centre_eV": -2.42, "lower_mark_eV": -7.5, "upper_mark_eV": -0.8}}, "states_at_the_fermi_level_per_eV_per_atom": 0.14, "mean_states_per_eV_per_atom_in_ranges_from_the_fermi_level": {"−1.5 to 0 eV": 0.47, "−0.3 to 0 eV": 0.13, "0 to 0.3 eV": 0.14, "0 to 1.5 eV": 0.66}, "shares_at_the_fermi_level_percent": {"Ba 5d": 29, "Al 3p": 26, "In 5p": 25, "In 5s": 6, "the rest": 15}, "states_at_the_fermi_level_per_eV_per_atom_of_its_element": {"Ba 5d": 0.12, "In 5s": 0.024, "In 5p": 0.11, "Al 3p": 0.11}}, "ground_state": {"method": "r²SCAN", "program": "our DFT code", "energy_above_hull_meV_per_atom": 13, "magnetic_order": "none"}, "notes_on_the_results": {"notes": ["Within 1.5 eV of the Fermi level the density of states, per eV and atom and averaged over about 0.1 eV, is highest (1.02) at +0.85 eV. Within 1.5 eV of the Fermi level it is lowest (0.12) at +0.05 eV."]}, "run_times": {"this_property": ["Our DFT code, r²SCAN single point with density of states, 2 runs (12 atoms, 140 k-points, 832-point k-mesh for the density of states): 29 to 53 s each on 16 vCPUs.", "Of these, the runs added for the analysis of the shells (methods run: r²SCAN) used 7.7 vCPU-minutes.", "Of these, the runs added for the analysis of the Fermi level (methods run: r²SCAN) used 14 vCPU-minutes.", "A calculation may also rest on runs that weren't added for it."]}}